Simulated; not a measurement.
{"formula": "Ag2Au4In3", "space_group": "C2/m", "property": "Mössbauer parameters", "of": {"nucleus": "197Au"}, "method": {"name": "r²SCAN", "program": "dft", "known_error": "Those of linear gold(I) were 11 to 38% too small, and those of square-planar gold(III) up to 1.9 mm/s off, most of all where the measured one is near zero."}, "notes": ["Spin–orbit coupling is left out, which can move the gradients at and beside Au and In. In our tests it moved some heavy elements' by next to nothing, and Bi's in Bi₂Se₃ by over half.", "The line was fitted to shifts from −1.47 to +2.45 mm/s, so one outside that range may be further off."], "structure": {"cell": {"a": 9.307, "b": 3.732, "c": 10.465, "beta": 97.85}, "sites": [["Ag", "4i", 0.3585, 0, 0.7823], ["Au", "4i", 0.1294, 0, 0.4356], ["Au", "4i", 0.3166, 0, 0.0947], ["In", "2a", 0, 0, 0], ["In", "4i", 0.3979, 0, 0.3535]], "relaxed_in": "r²SCAN", "starting_structure": "a calculated one from the Alexandria database"}, "values": {"sites": {"Au1": {"isomer_shift_mm_per_s": null, "quadrupole_splitting_mm_per_s": -1.44, "Vzz_1e21_V_per_m2": -13.3, "asymmetry": 0.34, "Vzz_axis": "along its bonds to Au and In"}, "Au2": {"isomer_shift_mm_per_s": null, "quadrupole_splitting_mm_per_s": -0.86, "Vzz_1e21_V_per_m2": -7.75, "asymmetry": 0.5, "Vzz_axis": "at 29° to its shortest bond (to In)"}}}, "ground_state": {"method": "r²SCAN", "program": "dft", "energy_above_hull_meV_per_atom": 55, "magnetic_order": "none"}, "notes_on_the_results": {"notes": ["The parameters are for atoms at rest. Velocities are for the γ ray of 77.3 keV. The splitting has the sign of eQVzz, for the ground level's tabulated quadrupole moment Q of +547 mb (Stone, IAEA, INDC(NDS)-0833, 2021). A site's number counts its element's sites in the structure's order.", "At Au1 the isomer shift comes out as +2.09 mm/s.", "At Au2 the isomer shift comes out as +2.46 mm/s.", "By Löwdin's projections in the DFT code, Au1's d orbitals hold 9.68 electrons, and dxy + dx²−y² − (dxz + dyz)/2 − dz² is +0.03, with z along the axis of Vzz; Au2's d orbitals hold 9.70 electrons, and dxy + dx²−y² − (dxz + dyz)/2 − dz² is +0.01, with z along the axis of Vzz. These counts move charge from anions to cations, so they compare only between sites with like neighbours, and to about 0.03 electron. A positive imbalance makes Vzz more positive, but uneven p orbitals, which aren't counted, often outweigh it.", "The isomer shift is against a source in Pt, from the density at the nucleus by a straight line that is fitted to the measured shifts of 12 sites. It misses those by nearly a fifth of their range, so the shift isn't given as a value."]}, "run_times": {"this_property": ["r²SCAN single point with electric field gradients (9 atoms, 2,400 k-points): 24 s on 16 vCPUs (AMD EPYC).", "r²SCAN single point with electric field gradients on a coarser k-mesh as a check (9 atoms, 1,080 k-points): 47 s on 4 vCPUs (Intel Xeon).", "r²SCAN single point (9 atoms, 540 k-points): 20 s on 16 vCPUs (AMD EPYC).", "Together these used 15 vCPU-minutes."]}}